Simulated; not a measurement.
{"formula": "Na3InV2O8", "space_group": "C2/m", "property": "band gap", "method": {"name": "HSE06, without phonons or spin–orbit coupling, but for the values that name the coupling", "program": "dft"}, "notes": ["HSE06's band edges were sought on its k-mesh, at points where the ground state's bands lie at or near their edges, and where its own levels pointed to a narrower gap. So a place that symmetry doesn't fix is usually taken from those bands, and is only rough.", "Coordinates of k are in the reciprocal axes of the conventional cell."], "values": {"band_gap_eV": 4.89, "gap_type": "indirect", "valence_top_at": "zone-boundary point k = (1, 0, 0)", "conduction_bottom_at": "near k = (0, 0.61, 0)", "least_direct_gap_eV": 5.08, "least_direct_gap_at": "near k = (1, 0.16, 0)", "band_gap_with_spin_orbit_eV": 4.89}, "structure": {"cell": {"a": 9.058, "b": 5.784, "c": 7.067, "beta": 90.81}, "sites": [["Na", "2a", 0, 0, 0], ["Na", "4i", 0.3149, 0, 0.7691], ["In", "2c", 0, 0, 0.5], ["V", "4i", 0.3515, 0, 0.2731], ["O", "4i", 0.2344, 0, 0.4599], ["O", "4i", 0.2515, 0, 0.0755], ["O", "8j", 0.0352, 0.2558, 0.7218]], "relaxed_in": "r²SCAN", "starting_structure": "a calculated one, made by putting other elements into a structure from the Materials Project or the Crystallography Open Database and relaxing it with the learned potential PET-OMat"}, "ground_state": {"method": "r²SCAN", "program": "dft", "energy_above_hull_meV_per_atom": 0, "band_gap_eV": 3.72, "magnetic_order": "none"}, "notes_on_the_results": {"notes": ["Spin–orbit coupling doesn't change the gap in r²SCAN on this structure, and so is taken not to change HSE06's."], "on_the_method": {"known_error": "In our tests on 35 oxides of early transition metals to which it gave over 4 eV, HSE06's gap was always wider than the measured one, mostly an edge of absorption, by 1.0 eV on average."}}, "run_times": {"this_property": ["HSE06 single point with band energies (14 atoms, 36 k-points, bands at 7 k-points): 14 s on 16 vCPUs (Intel Xeon 6975P-C).", "r²SCAN+SOC single point with band energies (14 atoms, 48 k-points, with a search for the band edges over many further k-points): 8 s on 16 vCPUs (AMD EPYC).", "Together these used 5.9 vCPU-minutes.", "Of these, the runs added for a study of the band edges with spin–orbit coupling (methods run: r²SCAN+SOC) used 2.1 vCPU-minutes.", "A calculation may also rest on runs that weren't added for it."]}}